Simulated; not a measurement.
{"formula": "Rb2LiNbCl6", "space_group": "C2/m", "property": "relaxed structure and formation energy", "method": {"name": "r²SCAN+rVV10", "program": "dft"}, "notes": ["A learned potential took the relaxation's first steps, and DFT finished it. No distortion of lower symmetry was looked for, except any that an order of spins or orbitals brings, so the crystal may be unstable against one.", "The hull is built from a list of measured and predicted phases of these elements, in the same method. Most of those were relaxed by a learned potential and then loosely by DFT, which in a few left the potential's cell as it was.", "In our tests the cohesive energies of 22 transition metals missed by 0.4 eV per atom on average, and a compound carries its elements' errors in proportion.", "A label such as Rb1 counts that element's sites, in the structure's order.", "The formation energy is relative to bcc Rb, bcc Li, bcc Nb and Cl₂ molecules.", "Our list of phases has no other structure of this formula, so none was compared.", "Its gap is called direct or indirect in the zone of the magnetic cell, which is twice as large as the crystal's primitive cell and folds its bands.", "Without a U, the gap in r²SCAN+rVV10 of a compound with moments on an open d shell can be several times too narrow.", "r²SCAN+rVV10 can choose the wrong magnetic order, or give one to a crystal that really has none."], "caution": "Some of these results are doubtful; see the notes after them.", "values": {"formation_energy_eV_per_atom": -2.008, "energy_above_hull_meV_per_atom": 21, "cohesive_energy_eV_per_atom": 3.8, "band_gap_eV": 0.49, "gap_is_direct": false, "least_direct_gap_eV": 0.51, "density_g_per_cm3": 3.16, "volume_Å3_per_atom": 25.4, "magnetic_order": "antiferromagnetic", "kind_of_order_is_decided_in_this_method": false, "net_moment_μB_per_formula_unit": 0.0, "dimensions_of_bonding": 3, "is_polar": false, "nearest_neighbours_Å": {"Li–Cl": 2.47, "Nb–Cl": 2.48, "Rb–Cl": 3.39}, "neighbours": {"Rb1 and Rb2": "12 Cl at 3.39 to 3.92 Å", "Li": "6 Cl at 2.47 to 2.60 Å [LiCl₆ octahedron, angles 84 to 94°]", "Nb1 and Nb2": "6 Cl at 2.48 to 2.51 Å [NbCl₆ octahedron]", "Cl1, Cl2, Cl3 and Cl4": "1 Nb at 2.48 to 2.51 Å, 1 Li at 2.47 to 2.60 Å and 4 Rb at 3.39 to 3.92 Å"}, "shortest_distances_of_other_pairs_Å": {"Li–Nb": 3.09}, "lowest_mixture_of_other_formulas": [{"formula": "Rb3Nb2Cl9", "space_group": "P6_3/mmc", "share_of_atoms": 0.7, "formation_energy_eV_per_atom": -1.964, "structure_is_by_analogy": true}, {"formula": "RbLiCl2", "space_group": "Cmcm", "share_of_atoms": 0.2, "formation_energy_eV_per_atom": -2.208, "structure_is_from": "the Materials Project"}, {"formula": "LiCl", "space_group": "Fm-3m", "share_of_atoms": 0.1, "formation_energy_eV_per_atom": -2.126, "structure_is_from": "the Materials Project"}], "energy_above_that_mixture_meV_per_atom": 21}, "structure": {"cell": {"a": 12.253, "b": 7.032, "c": 12.441, "beta": 108.63}, "sites": [["Rb", "4i", 0.1234, 0, 0.3801], ["Rb", "4i", 0.2967, 0, 0.8699], ["Li", "4i", 0.4101, 0, 0.238], ["Nb", "2a", 0, 0, 0], ["Nb", "2d", 0, 0.5, 0.5], ["Cl", "4i", 0.1972, 0, 0.1393], ["Cl", "4i", 0.3825, 0, 0.6323], ["Cl", "8j", 0.0578, 0.2477, 0.8864], ["Cl", "8j", 0.1244, 0.2533, 0.6207]], "relaxed_in": "r²SCAN+rVV10", "before_relaxation": {"source": "a calculated one from the Alexandria database", "space_group": "R-3m", "cell": {"a": 7.246, "c": 36.112}, "sites": [["Rb", "6c", 0, 0, 0.1254], ["Rb", "6c", 0, 0, 0.2921], ["Li", "6c", 0, 0, 0.4128], ["Nb", "3a", 0, 0, 0], ["Nb", "3b", 0, 0, 0.5], ["Cl", "18h", 0.1602, 0.8398, 0.4588], ["Cl", "18h", 0.1632, 0.8368, 0.0402]]}}, "notes_on_the_results": {"notes": ["The crystal's relaxation began in space group R-3m with 20 atoms in the primitive cell, and didn't keep that symmetry.", "Through its 6 Cl, Li shares a face with 1 Nb, and corners with 3 Nb. Through its 6 Cl, Nb1 shares corners with 6 Li. Through its 6 Cl, Nb2 shares faces with 2 Li. That count leaves out Rb.", "The magnetic order is undecided, since the lowest states are too close to rank with confidence."], "on_the_method": {"known_error": "On compounds with a large volume per atom in our tests, it missed measured formation enthalpies by 0.06 eV per atom and volumes by 1.7% on average. Its competing phases and elements may have used any of our builds. Put on one zero, their energies agreed within 0.13 meV per atom in nine of ten, but about one magnetic run in fifty ended in another state."}}, "run_times": {"relaxation_and_ground_state": ["The learned potential PET-MAD, first guess at the structure, which DFT may not use (20 atoms): 13 s on 4 vCPUs (AMD EPYC).", "r²SCAN+rVV10 single point, 2 runs (20 atoms, spin-polarised): 6.1 min (25 k-points) and 8.0 min (32 k-points, light settings) on 4 vCPUs (Intel Xeon).", "r²SCAN+rVV10 single point, 6 runs (spin-polarised): from 25 s (20 atoms, 64 k-points, light settings) to 6.5 min (20 atoms, 196 k-points) on 16 vCPUs (Intel Xeon), summing to 14 min.", "r²SCAN+rVV10 relaxation (20 atoms, 108 k-points, spin-polarised, 7 steps): 8.3 min on 16 vCPUs (Intel Xeon).", "r²SCAN+rVV10 single point (20 atoms, 64 k-points, light settings): 18 s on 4 vCPUs (Intel Xeon).", "r²SCAN+rVV10 single point, 13 runs (spin-polarised): from 9 s (20 atoms, 32 k-points, light settings) to 1.8 min (40 atoms, 48 k-points) on 16 vCPUs (Intel Xeon), summing to 10 min.", "r²SCAN+rVV10 relaxation, 2 runs (spin-polarised): 97 s (20 atoms, 50 k-points, 9 steps) and 2.1 min (40 atoms, 16 k-points, 7 steps) on 16 vCPUs (Intel Xeon).", "r²SCAN+rVV10 single point with band energies, 2 runs (40 atoms, 48 k-points, spin-polarised): 90 s (bands at 38 k-points) and 2.6 min (bands at 72 k-points) on 16 vCPUs (Intel Xeon).", "Together these used 12 vCPU-hours."]}}